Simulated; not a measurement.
{"material": "amorphous Ti₆₄B₃₀W₆", "nominal_atomic_percent": {"B": 30.0, "Ti": 64.0, "W": 6.0}, "how_its_cells_were_made": "The learned potential PET-MAD-S 1.6 cooled 6 melts of about 100 atoms (starting temperature 2900 to 3200 K) at 79 to 88 K/ps, with its pressure corrected to DFT's, to 45% of their starting temperature, and then to 300 K in a few ps. VASP, in r²SCAN at one k-point, without spin, then relaxed each glass's atoms and volume at 0 K. So fast a quench leaves more disorder than a real glass has, and the composition may really crystallise or unmix.", "cell": "Number 6 of 6. One cell's values scatter about the glass's.", "atoms_in_the_cell": {"B": 30, "Ti": 64, "W": 6}, "structure": {"method": "A learned potential's quench, relaxed in r²SCAN by VASP.", "cubic_cell_side_angstrom": 11.068, "positions_angstrom": {"B": [[9.6, 7.79, 8.26], [7.95, 3.53, 1.89], [0.8, 11.03, 9.82], [10.35, 6.37, 4.26], [8.94, 6.24, 5.28], [3.62, 3.6, 10.09], [10.24, 0.65, 3.39], [3.82, 10.34, 0.52], [0.73, 3.38, 3.82], [10.32, 0.3, 7.11], [7.19, 9.07, 5.53], [5.12, 4.42, 9.57], [7.67, 1.82, 2.38], [6.54, 9.49, 7.2], [2.86, 4.98, 6.6], [8.99, 0.74, 2.09], [0.14, 3.44, 7.21], [3.52, 2.87, 0.66], [2.94, 9.42, 7.1], [1.98, 2.13, 1.19], [7.4, 0.16, 10.29], [8.87, 4.26, 9.83], [6.58, 10.7, 5.91], [0.91, 5.04, 6.81], [3.38, 1.9, 4.19], [0.7, 3.08, 1.98], [1.5, 9.99, 3.51], [5.07, 7.63, 2.95], [4.08, 1.8, 5.78], [8.75, 2.64, 5.18]], "Ti": [[9.93, 7.29, 1.17], [2.58, 0.09, 5.39], [7.71, 9.03, 9.31], [4.82, 9.07, 5.62], [5.46, 0.87, 4.16], [2.85, 3.69, 2.8], [8.62, 5.53, 2.99], [8.26, 2.09, 0.08], [10.93, 1.23, 0.64], [7.09, 3.9, 8.58], [6.47, 2.09, 6.23], [8.27, 0.46, 4.43], [10.91, 10.11, 5.04], [7.39, 4.7, 6.06], [1.68, 4.2, 0.2], [3.44, 6.11, 9.65], [2.64, 9.48, 9.55], [7.16, 7.5, 1.6], [3.0, 6.57, 2.53], [0.65, 7.89, 3.19], [2.04, 3.0, 5.73], [6.71, 6.88, 4.49], [10.4, 9.9, 2.29], [10.77, 7.31, 6.29], [10.27, 4.36, 5.25], [5.69, 2.82, 1.84], [7.03, 0.55, 8.19], [5.32, 10.37, 9.99], [7.14, 3.34, 3.98], [3.98, 6.62, 5.02], [9.96, 4.29, 0.67], [1.69, 10.29, 0.99], [1.62, 7.37, 0.41], [3.82, 0.98, 1.9], [5.73, 5.37, 2.7], [4.78, 8.33, 8.21], [0.38, 5.26, 2.48], [6.14, 6.59, 9.68], [3.63, 9.42, 2.96], [6.41, 9.47, 3.48], [7.09, 4.71, 0.23], [5.47, 2.17, 10.3], [6.36, 0.18, 1.45], [10.64, 2.91, 9.53], [4.35, 5.08, 0.63], [4.5, 8.11, 0.54], [10.81, 1.69, 5.36], [4.58, 3.87, 5.02], [8.46, 9.99, 0.72], [10.64, 9.07, 10.21], [9.16, 2.32, 7.37], [8.86, 9.75, 6.91], [1.06, 1.35, 7.87], [0.61, 9.6, 7.68], [4.19, 2.91, 7.85], [4.5, 0.08, 7.41], [1.87, 4.07, 8.58], [8.95, 8.27, 4.08], [9.64, 5.21, 7.79], [4.97, 5.65, 7.37], [0.21, 6.4, 9.41], [2.27, 7.06, 7.47], [2.65, 1.42, 10.16], [7.56, 7.29, 7.13]], "W": [[8.74, 6.52, 9.98], [9.6, 0.23, 9.26], [9.73, 2.72, 2.99], [1.6, 5.65, 4.76], [2.06, 8.54, 5.22], [1.34, 1.17, 3.23]]}}, "density": {"method": "The volume that VASP's r²SCAN gave after the learned potential's quench.", "known_error": "Against 31 measured amorphous metals it was 3% high on average, and its root-mean-square error in a change was 9%.", "g_per_cm3": 5.5}, "resistivity": {"method": "Calculated by the Kubo–Greenwood formula, in r²SCAN without spin, by our plane-wave PAW DFT code, at 500 eV on a shifted 3×3×3 mesh. The formula's delta function is broadened to a half-width of 0.1 eV at 1/e of its height. The conductivity is averaged over the axes. The structure is VASP's relaxed one, with no thermal motion, so the temperature enters only by the Fermi function. Spin–orbit coupling, localisation beyond the cell, and a real sample's impurities, voids and surfaces are left out.", "known_error": "It narrowly missed our bar on 93 measured amorphous metals with under 40% of Mn, Fe and Co. It was about 10% low on average, and the root-mean-square error of the logarithm was 26% (32% among films), against 53% for one constant. By a split made afterwards, the 71 that are based on transition metals give 21% against 28%, with 83% of clearly different pairs in the right order, where our bar is 85%. All ten that measure over 300 µΩ cm came out at 0.4 to 0.7 of that. Only one of the 93 held nitrogen, and none was a boride or phosphide of an early transition metal.", "at_300_k_microohm_cm": 193.0, "at_other_broadenings_microohm_cm": {"0.05 eV": 201.0, "0.2 eV": 189.0, "0.4 eV": 185.0}, "notes_on_the_results": {"cautions": ["Among the checked alloys that were calculated at 100 to 200 µΩ cm, one constant did as well as this method (22%), so a small difference from another such alloy may not be real."]}}, "density_of_states": {"method": "Our sums over the same levels, in r²SCAN without spin, by our plane-wave PAW DFT code, each broadened by exp(−x²/s²) with s = 0.15 eV, and counting both spins.", "known_error": "It wasn't checked against measurements. A measured Sommerfeld coefficient is larger than the bare one, by the electrons' coupling to vibrations and spins.", "at_the_fermi_level_per_ev_and_atom": 0.81}, "run_times": ["r²SCAN ground state and Kubo–Greenwood sums in our DFT code (100 atoms): 169 s on 16 vCPUs (AMD EPYC)."]}